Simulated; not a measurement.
{"formula": "Sr3Mg2Cu2As4", "space_group": "P-3m1", "property": "doping limits", "method": {"name": "r²SCAN supercells of the charged native defects, at one k-point, corrected for their size, and set against HSE06's band edges", "program": "VASP 6.6.1, with our DFT code for the band edges and the permittivity, and pydefect 0.10.1 for the correction", "known_error": "Where two crystals' limits differed by 0.75 eV or more, the one with the lower value had reached the higher measured carrier density in 26 of 26 p-type pairs, mostly against three oxides, and 36 of 47 n-type ones, and in wide gaps the limits can be too hopeful by 0.7 eV or more."}, "notes": ["The limits are from vacancies of Sr, Mg, Cu and As; interstitial Sr, Mg, Cu and As; the antisites As on Sr, As on Mg, As on Cu, Sr on As, Sr on Cu, Mg on As, Mg on Cu, Cu on As, Cu on Sr and Cu on Mg. Net charges are in brackets, with any spin. With its electrons paired, each is taken at its usual charges, or, if it has none, at growing charges of both signs, up to one that is too great for it, and beyond 4 only as far as its ions' full charges lead. Unpaired electrons are tried where one of those states has a level for them. A listed state needn't be the defect's stable one anywhere in the gap, and at a high charge may include carriers that the host traps beside it. The supercell has 77 atoms, and its images lie 11.4 Å apart. There, at one mean-value k-point, away from Γ, VASP relaxed 155 defect structures with PBEsol, and then, with r²SCAN, each defect's best at each charge that it held. A relaxation stops, often at its first step in the second functional, once it is predicted to gain under 4 meV more in the first or 8 meV in the second, and that gain is counted. One that runs out of steps may have up to 50 meV left. The size correction (after Kumagai and Oba) uses a static permittivity of 15.8 to 16.1 by axis.", "A limit is the Fermi level at which the first of these native defects costs nothing, and says nothing of whether a dopant dissolves or is shallow."], "values": {"host_band_gap_eV": 1.0, "p_type_limit_above_valence_band_eV": -1.2, "n_type_limit_below_conduction_band_eV": 0.58, "growth_for_these_limits": "the best for each doping"}, "structure": {"cell": {"a": 4.317, "c": 15.979}, "sites": [["Sr", "1a", 0, 0, 0], ["Sr", "2c", 0, 0, 0.265], ["Mg", "2d", "1/3", "2/3", 0.4405], ["Cu", "2d", "1/3", "2/3", 0.867], ["As", "2d", "1/3", "2/3", 0.1325], ["As", "2d", "1/3", "2/3", 0.6113]], "relaxed_in": "r²SCAN", "starting_structure": "a calculated one from the Alexandria database"}, "ground_state": {"method": "r²SCAN", "program": "our DFT code", "energy_above_hull_meV_per_atom": 7, "magnetic_order": "none"}, "notes_on_the_results": {"notes": ["Aligned by the mean electrostatic potential, HSE06's valence-band top lies 0.31 eV below r²SCAN's, and its conduction-band bottom 0.11 eV above r²SCAN's, whose gap is 0.58 eV with the supercell's settings. The chemical potentials are bounded by the crystal's competing phases, calculated in our DFT code with r²SCAN at 0 K. Any lower form of its own formula is ignored. These energies put the crystal 7 meV per atom above its competing phases of other formulas, which is within the functional's error, so it is taken as level with them, which narrows the chemical potentials' range or fixes them.", "p-type limit: −1.20 eV, counted from the valence-band top into the gap, and so inside the band. Only with the Fermi level there would interstitial Mg (2+) and Mg on Cu (+) cost nothing. This is with chemical potentials, counted from the elements at 0 K, of −2.51 eV for Sr, −1.51 eV for Mg, −0.19 eV for Cu and −0.14 eV for As, in equilibrium with solid SrCuAs from the Materials Project, solid SrMg₂As₂ from the Materials Project and solid SrAs₃ from the Materials Project.", "In that growth, with the Fermi level at the valence-band top, the formation energies, in the order in which the donors would pin it, are 2.40 eV for interstitial Mg (2+), 1.20 eV for Mg on Cu (+), 4.23 eV for interstitial As (3+), 1.50 eV for As on Mg (+), 4.49 eV for the As vacancy (3+), 1.68 eV for interstitial Cu (+), 3.61 eV for Cu on As (2+), 3.79 eV for the As vacancy (2+, spin 1/2), 3.82 eV for interstitial Sr (2+), 5.82 eV for Mg on As (3+), 6.77 eV for Sr on As (3+), 2.59 eV for As on Sr (+), 5.26 eV for Mg on As (2+, spin 1/2), 3.26 eV for the As vacancy (+), 3.29 eV for interstitial As (+), 3.35 eV for Sr on Cu (+), 3.42 eV for Cu on As (+, spin 1/2), 6.91 eV for Sr on As (2+, spin 1/2), 5.15 eV for Mg on As (+, spin 1) and 7.81 eV for Sr on As (+). Where a defect costs more at a greater charge, by these energies it never takes that charge with the Fermi level in the gap. Interstitial Mg (2+) has 6 Mg at 2.86 Å, 6 As at 2.95 Å and 2 Sr at 3.81 Å.", "n-type limit: 0.58 eV, counted from the conduction-band bottom into the gap. With the Fermi level there, the Cu vacancy (−) costs nothing. This is with chemical potentials, counted from the elements at 0 K, of −1.30 eV for Sr, −0.72 eV for Mg, 0.00 eV for Cu and −1.53 eV for As, in equilibrium with elemental Cu, solid SrCuAs from the Materials Project, solid SrMg₂As₂ from the Materials Project and solid Sr₂MgAs₂ from OQMD.", "In that growth, with the Fermi level at the conduction-band bottom, the formation energies, in the order in which the acceptors would pin it, are −0.58 eV for the Cu vacancy (−), 0.00 eV for the Mg vacancy (2−), 0.01 eV for Cu on Mg (−), 0.94 eV for the Sr vacancy (2−), 2.68 eV for As on Sr (3−), 1.90 eV for Cu on As (2−, spin 1), 3.42 eV for Mg on As (3−), 3.73 eV for interstitial As (3−), 2.79 eV for interstitial As (2−, spin 1/2), 3.03 eV for As on Sr (2−, spin 1/2), 3.05 eV for Mg on As (2−, spin 1/2), 1.86 eV for Cu on Sr (−), 1.86 eV for Cu on As (−, spin 1/2), 2.61 eV for interstitial As (−), 2.93 eV for Mg on As (−, spin 1), 3.00 eV for the As vacancy (−), 3.71 eV for As on Sr (−) and 6.40 eV for Sr on As (−). Where a defect costs more at a greater charge, by these energies it never takes that charge with the Fermi level in the gap. Around the Cu vacancy (−), its 3 nearest As (at first 2.49 Å away) move about 0.1 Å outwards.", "Interstitial As (2+), As on Sr (3+), As on Sr (2+), As on Mg (3+), As on Mg (2+), As on Cu (4+), As on Cu (2+), As on Cu (3+), As on Cu (+), Sr on As (5+), Sr on As (4+), Mg on As (5+), Mg on As (4+), Cu on As (4+) and Cu on As (3+) are left out, since each doesn't hold that charge here, and takes electrons from the valence band or from distant atoms. The As vacancy (3−), the As vacancy (2−), As on Sr (5−), As on Sr (4−), Sr on As (3−), Sr on As (2−), Cu on As (4−) and Cu on As (3−) are left out, since each doesn't hold that charge here, and gives electrons to the conduction band or to distant atoms. Whether a defect holds a charge was tested only in PBEsol or r²SCAN, so a state that is left out might be held with the Fermi level between r²SCAN's band edge and HSE06's. The p-type limit lies beyond r²SCAN's own band edge, so such a state could pin the Fermi level sooner. A hole or an electron in a wide orbital that is made of a band's own states is taken to move with that band's edge from r²SCAN to HSE06. The formation energies above include that change, which is 0.21 eV for Sr on As (+), 0.21 eV for the As vacancy (−), 0.11 eV for interstitial As (2−, spin 1/2) and 0.43 eV for Sr on As (−). Far inside a band, a charge state that wasn't calculated can form first. So may one that the defect doesn't hold at the band's edge. Such a limit can therefore be too hopeful, by up to about 1 eV.", "The remaining notes are on the crystal's structure and ground state.", "At its size, the gap in r²SCAN is typically 20 to 40% too narrow, by our tests, and can be under half the real one."]}, "run_times": {"this_property": ["Our DFT code, r²SCAN single point (11 atoms, 54 k-points): 9 s on 4 vCPUs (AMD EPYC).", "Our DFT code, HSE06 single point with band energies, 2 runs (11 atoms, 98 k-points, bands at 1 k-point): 71 to 73 s each on 16 vCPUs (AMD EPYC).", "Our DFT code, r²SCAN single point with band energies (11 atoms, 98 k-points, bands at 4 k-points): 9 s on 4 vCPUs (AMD EPYC).", "Our DFT code, r²SCAN DFPT Γ-point phonons, permittivity and Born charges with their ground state (11 atoms, 98 k-points, 242-point k-mesh for the density and further k-points of its own for the field's response): 2.4 min on 16 vCPUs (AMD EPYC).", "pydefect, finite-size charge corrections, 198 runs: 2 to 3 s each on 4 vCPUs (AMD EPYC), summing to 8.1 min.", "Its runs, timed or not, include those on the perfect crystal, and any on an element, but not those behind its hull of competing phases."]}}